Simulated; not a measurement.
{"formula": "BaInSn", "space_group": "P-6m2", "property": "optical response and colour of a metal", "method": {"name": "r²SCAN", "program": "dft", "known_error": "In our tests on 21 metals, its reflectance near 633 nm missed the measured one by 4 percentage points in the median, but by 19 to 28 in copper, TiN and AuAl₂, and in an earlier test by 38 in VN."}, "notes": ["The spectrum is that of independent particles, without local fields or spin–orbit coupling. The free electrons' damping isn't calculated, but taken as 0.1 eV. The transitions between bands are smeared by 0.1 eV, and their lifetimes, which would smooth peaks and dips, are left out.", "A reflectance is a flat surface's at normal incidence, and the colour is that of its mirror reflection in daylight. They and ε are means over polarisations. The film is free-standing and has that mean ε, and the sunlight is AM1.5G. The sphere is far smaller than the wavelength, and a value for a range is a mean over photon energy. The dip is the lowest clear local minimum from 390 to 750 nm, and its place is only rough.", "The lowest plasmon is taken as the first energy at which ε₁ rises through zero with an ε₂ under 2, or under 5 if that zero is sharp. The strongest peak of energy loss can lie far higher. Over 8 eV ε₁ often grazes zero, so the plasmon can be many eV wide, and another zero could have counted. Its energy hasn't been tested against measurement."], "caution": "The crystal's structure or ground state is in some doubt; see the notes after the results.", "structure": {"cell": {"a": 4.891, "c": 5.133}, "sites": [["Ba", "1a", 0, 0, 0], ["In", "1d", "1/3", "2/3", 0.5], ["Sn", "1f", "2/3", "1/3", 0.5]], "relaxed_in": "r²SCAN", "starting_structure": "a guess, made by putting other elements into a known structure and scaling its cell"}, "values": {"unscreened_plasma_energy_of_free_electrons_eV": 3.8, "least_unscreened_plasma_energy_over_polarisations_eV": 2.48, "polarisation_of_plasmon_and_onset": "across c", "lowest_plasmon_eV": 10.32, "interband_onset_eV": 0.58, "reflectance_percent": {"450 nm": 39, "550 nm": 46, "633 nm": 47, "650 nm": 47}, "permittivity_at_633_nm": {"ε1": 3.2, "ε2": 20}, "dip_in_reflectance": {"wavelength_nm": 480, "reflectance_percent": 36}, "interband_ε2": {"0.5 eV": 0.55, "0.75 eV": 14, "1 eV": 17, "1.25 eV": 12, "1.5 eV": 13, "2 eV": 19, "3 eV": 13, "5 eV": 6.3}, "colour_CIELAB": {"L*": 73, "a*": 2, "b*": 7, "C*": 7}, "sunlight_absorbed_by_an_opaque_piece_percent": 54, "daylight_through_a_10_nm_film_percent": 32, "width_of_hyperbolic_range_eV": 0.16, "absorption_of_a_small_sphere_in_water_um2_per_um3": {"400 to 700 nm": 15, "700 to 1350 nm": 8.4}, "mean_interband_ε2_from_800_to_2500_nm": 12}, "ground_state": {"method": "r²SCAN", "program": "dft", "energy_above_hull_meV_per_atom": 57, "magnetic_order": "none"}, "notes_on_the_results": {"notes": ["The free electrons' plasma energy is 3.80 eV (4.3 across c and 2.5 along c). The plasmon is given for light polarised across c, where the crystal conducts best. That polarisation's ε₁ first rises through zero at 0.78 eV, but with an ε₂ of 13 that is too damped to count as a plasmon. The lowest zero that is sharp, or has little loss, is the plasmon at 10.32 eV.", "Up to 8 eV, the mean ε₂ of the transitions between bands has local peaks of 21 at 0.9 eV, 20 at 2.0 eV and 13 at 3.0 eV. For light polarised across c, the ε₂ of the transitions between bands first reaches 1 at 0.58 eV. A clear window, in which it stays under 1 just above the plasmon, is looked for only where the plasmon lies under 5 eV.", "At 633 nm, by axis, ε is 3.7 + 27i across c and 2.3 + 6.2i along c. Depending on the polarisation, it reflects 56% across c and 29% along c, a contrast of 28 points by the unrounded values.", "Between 0.5 and 5 eV, a small sphere of it in water absorbs with its most prominent peak at 2.44 eV, where its cross-section for each volume is 19 μm² per μm³ and ε is −1.5 + 12i for the polarisation that absorbs most. By 5 eV that cross-section has risen further, to 89. The sphere's plasmon needs ε₁ near −3.5 and a small ε₂.", "From 0.52 eV to 0.68 eV the crystal is hyperbolic: ε₁ is negative for one polarisation and positive for another, and in both larger in size than ε₂. The loss matters least at 0.58 eV, where ε is −28 + 10i across c and 14 + 8.0i along c. Its lower end is set by the positive ε₁, and just beyond it ε is 4.4 + 5.5i along c. Its upper end is set by the negative ε₁, and just beyond it ε is −9.4 + 9.5i across c.", "The remaining notes are on the crystal's structure and ground state.", "The crystal lies 57 meV per atom above another structure of this formula, one from OQMD in space group P6_3/mmc."]}, "run_times": {"this_property": ["r²SCAN single point with independent-particle optics (3 atoms, 9×9×9 k-mesh, 53 bands, k·p interpolation between the k-points): 33 s on 4 vCPUs (Intel Xeon)."]}}